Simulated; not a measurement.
{"formula": "Be2SeS", "space_group": "P-4m2", "property": "relaxed structure and formation energy", "method": {"name": "r²SCAN", "program": "dft", "known_error": "On compounds other than oxides and halides in our tests, it missed measured formation enthalpies by 0.06 eV per atom and volumes by 1.6% on average. Its competing phases and elements may have used any of our builds. Put on one zero, their energies agreed within 0.13 meV per atom in nine of ten, but about one magnetic run in fifty ended in another state."}, "notes": ["A learned potential took the relaxation's first steps, and DFT finished it. No distortion of lower symmetry was looked for, except any that an order of spins or orbitals brings, so the crystal may be unstable against one.", "The hull is built from a list of measured and predicted phases of these elements, in the same method. Most of those were relaxed by a learned potential and then loosely by DFT, which in a few left the potential's cell as it was.", "The formation energy is relative to hcp Be, trigonal Se and orthorhombic S₈.", "The gap in r²SCAN is typically 20 to 30% too narrow, by our tests."], "structure": {"cell": {"a": 3.547, "c": 5.013}, "sites": [["Be", "2g", 0, 0.5, 0.2634], ["Se", "1a", 0, 0, 0], ["S", "1c", 0.5, 0.5, 0.5]], "relaxed_in": "r²SCAN", "before_relaxation": {"source": "a calculated one, made by putting other elements into a structure from the Materials Project or the Crystallography Open Database and relaxing it with the learned potential PET-OMat", "space_group": "P-4m2", "cell": {"a": 3.556, "c": 5.024}, "sites": [["Be", "2g", 0, 0.5, 0.2639], ["Se", "1a", 0, 0, 0], ["S", "1c", 0.5, 0.5, 0.5]]}}, "values": {"formation_energy_eV_per_atom": -1.064, "energy_above_hull_meV_per_atom": 16, "cohesive_energy_eV_per_atom": 4.33, "band_gap_eV": 2.98, "gap_is_direct": false, "least_direct_gap_eV": 3.21, "density_g_per_cm3": 3.4, "volume_Å3_per_atom": 15.77, "magnetic_order": "none", "dimensions_of_bonding": 3, "is_polar": false, "nearest_neighbours_Å": {"Be–S": 2.13, "Be–Se": 2.21}, "neighbours": {"Be": "2 S at 2.13 Å and 2 Se at 2.21 Å [BeS₂Se₂ tetrahedron]", "Se": "4 Be at 2.21 Å", "S": "4 Be at 2.13 Å"}, "shortest_distances_of_other_pairs_Å": {"Be–Be": 3.45}, "lowest_mixture_of_other_formulas": [{"formula": "BeS", "space_group": "F-43m", "share_of_atoms": 0.5, "formation_energy_eV_per_atom": -1.222, "structure_is_from": "the Materials Project"}, {"formula": "BeSe", "space_group": "F-43m", "share_of_atoms": 0.5, "formation_energy_eV_per_atom": -0.939, "structure_is_from": "the Materials Project"}], "energy_above_that_mixture_meV_per_atom": 16}, "notes_on_the_results": {"notes": ["Through its 2 Se and 2 S, Be shares corners with 12 Be (Be–S/Se–Be 107 to 112°).", "Another structure of this formula, one from Alexandria in space group I-42d, lies 6 meV per atom below the crystal. That structure has a formation energy of −1.070 eV per atom and 15.8 Å³ per atom, and is listed with 8 atoms in its primitive cell. On its own mesh of k-points, that structure's gap is 3.3 eV in r²SCAN.", "No moments survive from a start with parallel spins.", "The band gap is indirect, from Γ to M. The least direct gap lies at Γ."]}, "run_times": {"relaxation_and_ground_state": ["The learned potential PET-MAD, first guess at the structure, which DFT may not use (4 atoms): 10 s on 4 vCPUs (Intel Xeon).", "r²SCAN single point, 2 runs (4 atoms): 3 s (150 k-points, spin-polarised) and 17 s (576 k-points) on 4 vCPUs.", "r²SCAN relaxation (4 atoms, 150 k-points, 4 steps): 4 s on 4 vCPUs (Intel Xeon 6975P-C).", "r²SCAN single point with band energies, 2 runs (4 atoms, 150 k-points): 2 s (bands at 6 k-points) and 6 s (bands at 90 k-points) on 4 vCPUs.", "Together these used 2.8 vCPU-minutes."]}}